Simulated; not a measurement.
{"formula": "C3H3InO6", "space_group": "P6_3", "property": "point defect", "of": {"defect": "interstitial H"}, "method": {"name": "r²SCAN+rVV10 supercell at one k-point, searched from several starting structures in PBEsol, corrected for its size, and set against HSE06's band edges", "program": "VASP 6.6.1, with our DFT code for the band edges and the permittivity, and pydefect 0.10.1 for the correction", "known_error": "Hydrogen's levels were 0.07 eV from measured ones on average in eight semiconductors, though in wide gaps it came out deep where a shallow state is also seen; formation energies were 0.5 eV off for Schottky and Frenkel pairs, nearly all in halides, and a like calculation of neutral oxygen vacancies was 0.8 eV off."}, "notes": ["Charges from +1 to −1 were calculated, in a supercell of 156 atoms whose images lie 12.5 Å apart. There, at one mean-value k-point, away from Γ, VASP relaxed ten defect structures with PBEsol, and then, with r²SCAN+rVV10, the best at each charge that the defect held. A relaxation stops, often at its first step in the second functional, once it is predicted to gain under 4 meV more in the first or 8 meV in the second, and that gain is counted. One that runs out of steps may have up to 50 meV left. The size correction (after Kumagai and Oba) uses a static permittivity of 4.6 to 5.0 by axis.", "Only its likeliest places were calculated, so a lower one may have been missed. Only the nearest neighbours are listed, so longer bonds may be left out. HSE06 often makes so wide a gap too narrow, by a few tenths of an eV or, in the widest, by over 2 eV, so levels may lie further from one edge or both than is given, and one just inside the true gap may be missed. The edges' error also passes into the formation energies of charged states, and of those with a shallow or localised carrier.", "The remaining notes are on the crystal's structure and ground state.", "The gap in r²SCAN+rVV10 is typically 20 to 30% too narrow, by our tests."], "structure": {"cell": {"a": 12.521, "c": 6.734}, "sites": [["In", "6c", 0.0199, 0.3458, 0], ["H", "6c", -0.0148, 0.1419, 0.6744], ["H", "6c", 0.2039, 0.6971, 0.788], ["H", "6c", 0.2197, 0.5382, 0.268], ["C", "6c", 0.0802, 0.2182, 0.6601], ["C", "6c", 0.1251, 0.6066, 0.8239], ["C", "6c", 0.2243, 0.7639, 0.2827], ["O", "6c", 0.0196, 0.5775, 0.7601], ["O", "6c", 0.0477, 0.8485, 0.5531], ["O", "6c", 0.1124, 0.3187, 0.7478], ["O", "6c", 0.1469, 0.5374, 0.9313], ["O", "6c", 0.1555, 0.6815, 0.4043], ["O", "6c", 0.1736, 0.3647, 0.1812]], "relaxed_in": "r²SCAN+rVV10", "starting_structure": "a measured one from the Crystallography Open Database"}, "values": {"host_band_gap_eV": 6.8, "stable_charges": [1, -1], "transition_levels": [{"charges": "+1/-1", "above_valence_band_eV": 3.88, "below_conduction_band_eV": 2.93}], "formation_energy_with_fermi_level_at_valence_band_top_eV": {"+1": -2.15, "-1": 5.6}, "formation_energy_with_fermi_level_in_mid_gap_eV": 1.25, "growth_for_these_energies": {"chemical_potentials_from_elements_at_0_K_eV": {"H": -0.64}, "in_equilibrium_with": ["the phases into which the crystal would decompose, in its place", "elemental C", "solid CO₂ from the Materials Project", "solid In(OH)₃ from the Materials Project", "solid InO(OH) from the Materials Project"]}}, "ground_state": {"method": "r²SCAN+rVV10", "program": "our DFT code", "energy_above_hull_meV_per_atom": 130, "magnetic_order": "none"}, "notes_on_the_results": {"notes": ["Aligned by the mean electrostatic potential, HSE06's valence-band top lies 0.78 eV below r²SCAN+rVV10's, and its conduction-band bottom 0.57 eV above r²SCAN+rVV10's, whose gap is 5.46 eV with the supercell's settings. Unless it is said below, a deep level stays put while those edges move, so its depth changes by that edge's shift.", "The level (+1/−1) takes more than one electron at once (negative U), and there the charge 0 lies 1.01 eV higher.", "At a charge of +1, it has 1 O at 1.04 Å, and one H atom has moved 1.0 Å off its site. At a charge of −1, it has 1 C at 1.11 Å.", "By these energies the crystal can't form from H₂ and O₂ at 1000 K and 1 bar (−0.71 eV for H and −1.10 eV for O), so, of the growths that its competing phases allow, the one that needs the least of those gases is taken, whether or not it is the best. These energies put the crystal 130 meV per atom above its competing phases of other formulas, so it is taken as level with them, which narrows the chemical potentials' range or fixes them. From H₂ gas at 1000 K and 1 bar, whatever else that would form, H⁺ costs −2.08 eV with the Fermi level at the valence-band top.", "With the Fermi level at the valence-band top, the formation energy is 2.74 eV at a charge of 0. By these runs that charge is never stable.", "Steam and hydrogen's other gaseous compounds are counted only as solids at 0 K, so in a crystal that hydrogen reduces easily the true formation energy is higher. With the Fermi level less than 2.15 eV above the valence-band top, or less than 1.20 eV below the conduction-band bottom, its energy is below zero, so it would form until it had pushed the Fermi level back. No growth is in equilibrium with so unstable a crystal. Its own atoms' chemical potentials are on average 0.13 eV higher than those that are used, and one element's may be many times that, which would shift the formation energies, but not the levels."]}, "run_times": {"this_property": ["Our DFT code, r²SCAN single point, 2 runs (78 atoms): 17 s (16 k-points) and 25 s (54 k-points) on 16 vCPUs.", "Our DFT code, r²SCAN single point with band energies, 3 runs (78 atoms): from 13 s (16 k-points, bands at 3 k-points) to 29 s (16 k-points, bands at 28 k-points) on 16 vCPUs (AMD EPYC), summing to 61 s.", "Our DFT code, HSE06 single point (78 atoms, 12 k-points): 3.9 min on 32 vCPUs (Intel Xeon).", "Our DFT code, r²SCAN DFPT Γ-point phonons, permittivity and Born charges with their ground state (78 atoms, 16 k-points, further k-points of its own for the field's response): 7.1 min on 16 vCPUs (AMD EPYC).", "pydefect, finite-size charge corrections, 12 runs: 2 to 4 s each on 4 vCPUs, summing to 29 s.", "Its runs, timed or not, include those on the perfect crystal, and any on an element, but not those behind its hull of competing phases."]}}